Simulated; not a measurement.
{"formula": "Na2BaAs4", "space_group": "C2/c", "property": "relaxed structure and formation energy", "method": {"name": "r²SCAN+rVV10", "program": "dft"}, "notes": ["A learned potential took the relaxation's first steps, and DFT finished it. No distortion of lower symmetry was looked for, except any that an order of spins or orbitals brings, so the crystal may be unstable against one.", "The hull is built from a list of measured and predicted phases of these elements, in the same method. Most of those were relaxed by a learned potential and then loosely by DFT, which in a few left the potential's cell as it was.", "A label such as As1 counts that element's sites, in the structure's order.", "The formation energy is relative to bcc Na, bcc Ba and grey As.", "Our list of phases has no other structure of this formula, so none was compared."], "caution": "Some of these results are doubtful; see the notes after them.", "structure": {"cell": {"a": 19.18, "b": 5.71, "c": 6.959, "beta": 105.17}, "sites": [["Na", "8f", 0.1985, 0.0975, 0.1428], ["Ba", "4e", 0, 0.2358, 0.25], ["As", "8f", 0.1001, 0.296, 0.712], ["As", "8f", 0.1661, 0.4159, 0.4737]], "relaxed_in": "r²SCAN+rVV10", "before_relaxation": {"source": "a calculated one from the Alexandria database", "space_group": "C2/c", "cell": {"a": 19.527, "b": 5.794, "c": 7.108, "beta": 105.15}, "sites": [["Na", "8f", 0.1982, 0.0979, 0.1453], ["Ba", "4e", 0, 0.2431, 0.25], ["As", "8f", 0.1001, 0.2957, 0.7078], ["As", "8f", 0.1656, 0.4191, 0.4714]]}}, "values": {"formation_energy_eV_per_atom": -0.66, "energy_above_hull_meV_per_atom": 56, "cohesive_energy_eV_per_atom": 3.05, "band_gap_eV": 0.3, "gap_is_direct": false, "least_direct_gap_eV": 0.89, "density_g_per_cm3": 4.36, "volume_Å3_per_atom": 26.27, "magnetic_order": "none", "dimensions_of_bonding": 3, "is_polar": false, "nearest_neighbours_Å": {"As–As": 2.43, "Na–As": 3.02, "Ba–As": 3.3}, "neighbours": {"Na": "7 As at 3.02 to 3.30 Å [1 more As at 3.78 Å]", "Ba": "8 As at 3.30 to 3.64 Å", "As1": "2 As at 2.43 and 2.53 Å (93° apart), 2 Na at 3.05 and 3.30 Å and 3 Ba (1 at 3.30, 1 at 3.34 and 1 at 3.64 Å)", "As2": "2 As at 2.43 and 2.53 Å (115° apart), 5 Na at 3.02 to 3.20 Å and 1 Ba at 3.32 Å"}, "shortest_distances_of_other_pairs_Å": {"Na–Na": 3.57}, "lowest_mixture_of_other_formulas": [{"formula": "NaAs", "space_group": "P2_1/c", "share_of_atoms": 0.571, "formation_energy_eV_per_atom": -0.509, "structure_is_from": "the Materials Project"}, {"formula": "BaAs2", "space_group": "Pc", "share_of_atoms": 0.429, "formation_energy_eV_per_atom": -0.992, "structure_is_from": "the Materials Project"}], "energy_above_that_mixture_meV_per_atom": 56}, "notes_on_the_results": {"notes": ["With a gap as narrow as this crystal's, r²SCAN+rVV10 can put the wrong valley lowest, as it does in Ge.", "Through its 7 As, Na shares faces with 4 Na and 1 Ba, edges with 3 Na and 2 Ba, and corners with 4 Na and 4 Ba. Through its 8 As, Ba shares faces with 2 Na, edges with 4 Na and 6 Ba, and corners with 8 Na.", "No moments survive from a start with parallel spins.", "The band gap is indirect, from a point near k = (1, 0.41, 0) to the zone-boundary point k = (0.5, 0.5, −0.5). The least direct gap lies at a point near k = (1, 0.2, 0). Here k is in the reciprocal axes of the conventional cell.", "In r²SCAN+rVV10, a gap as narrow as this crystal's is often half the real one, or less."], "on_the_method": {"known_error": "On compounds with a large volume per atom in our tests, it missed measured formation enthalpies by 0.06 eV per atom and volumes by 1.7% on average. Its competing phases and elements may have used any of our builds. Put on one zero, their energies agreed within 0.13 meV per atom in nine of ten, but about one magnetic run in fifty ended in another state."}}, "run_times": {"relaxation_and_ground_state": ["The learned potential PET-MAD, first guess at the structure, which DFT may not use (14 atoms): 17 s on 4 vCPUs (AMD EPYC).", "r²SCAN+rVV10 single point (14 atoms, 24 k-points, spin-polarised): 24 s on 4 vCPUs (Intel Xeon).", "r²SCAN+rVV10 single point (14 atoms, 120 k-points): 12 s on 16 vCPUs (Intel Xeon).", "r²SCAN+rVV10 relaxation (14 atoms, 48 k-points, 8 steps): 19 s on 16 vCPUs (Intel Xeon).", "r²SCAN+rVV10 single point with band energies, 2 runs (14 atoms, 72 k-points): 13 s (bands at 45 k-points) and 24 s (bands at 110 k-points) on 16 vCPUs (Intel Xeon).", "Together these used 21 vCPU-minutes."]}}